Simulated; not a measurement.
{"formula": "Sr2MgZrS5", "space_group": "Cmc2_1", "property": "band gap under pressure", "method": {"name": "r²SCAN, from cells of slightly less and more volume with the shape and atoms relaxed, at 0 K", "program": "dft", "known_error": "In our tests of r²SCAN on nine mostly stiff crystals without moments, the gap's dE/d ln V was on average 1.0 eV from the measured one and its dE/dP 7 meV per GPa, though a soft crystal's error per GPa can be many times that."}, "notes": ["The remaining notes are on the crystal's structure and ground state.", "The gap in r²SCAN is typically 20 to 30% too narrow, by our tests."], "values": {"gap_slope_with_pressure_meV_per_GPa": -89.2, "gap_slope_with_log_volume_eV": 3.3, "least_direct_gap_slope_with_log_volume_eV": 2.93, "hydrostatic_bulk_modulus_GPa": 37.0}, "structure": {"cell": {"a": 3.95, "b": 16.83, "c": 12.851}, "sites": [["Sr", "4a", 0, 0.0946, 0], ["Sr", "4a", 0, 0.1305, 0.3636], ["Mg", "4a", 0, 0.4486, 0.219], ["Zr", "4a", 0, 0.2196, 0.6451], ["S", "4a", 0, 0.0668, 0.6127], ["S", "4a", 0, 0.2731, 0.0075], ["S", "4a", 0, 0.3004, 0.2752], ["S", "4a", 0, 0.3667, 0.6712], ["S", "4a", 0, 0.4986, 0.8897]], "relaxed_in": "r²SCAN", "starting_structure": "a calculated one from the Alexandria database"}, "ground_state": {"method": "r²SCAN", "program": "dft", "energy_above_hull_meV_per_atom": 36, "band_gap_eV": 1.56, "magnetic_order": "none"}, "notes_on_the_results": {"notes": ["With 2% less and more volume (steps of 0.02 in ln V), and the shape and atoms relaxed, the pressure changes by +0.74 and −0.74 GPa, which is a bulk modulus of 37.0 GPa. Each 1% of volume changes a by 0.17%, b by 0.29% and c by 0.54%.", "The r²SCAN gap changes by −67 meV when squeezed and by +65 meV when stretched, so dE/d ln V is 3.30 eV and dE/dP is −89.2 meV per GPa.", "The least direct gap changes by −60 meV when squeezed and by +57 meV when stretched, so its dE/d ln V is 2.93 eV and its dE/dP is −79.1 meV per GPa."]}, "run_times": {"this_property": ["r²SCAN relaxation in a fixed cell, 6 runs (18 atoms, 120 k-points): from 22 s (3 steps) to 42 s (5 steps) on 16 vCPUs (AMD EPYC), summing to 3.5 min.", "r²SCAN single point with band energies, 3 runs (18 atoms, 24 k-points, bands at 54 k-points): 15 to 18 s each on 16 vCPUs (AMD EPYC), summing to 50 s.", "Together these used 69 vCPU-minutes."]}}